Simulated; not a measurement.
{"formula": "Mg2HfSnO6", "space_group": "R3", "property": "band gap under pressure", "method": {"name": "r²SCAN, from cells of slightly less and more volume with the shape and atoms relaxed, at 0 K", "program": "dft", "known_error": "In our tests of r²SCAN on nine mostly stiff crystals without moments, the gap's dE/d ln V was on average 1.0 eV from the measured one and its dE/dP 7 meV per GPa, though a soft crystal's error per GPa can be many times that."}, "notes": ["The slopes leave out spin–orbit coupling, which can change them.", "The remaining notes are on the crystal's structure and ground state.", "The gap in r²SCAN is typically 20 to 30% too narrow, by our tests."], "structure": {"cell": {"a": 5.249, "c": 14.147}, "sites": [["Mg", "3a", 0, 0, 0], ["Mg", "3a", 0, 0, 0.4973], ["Hf", "3a", 0, 0, 0.2094], ["Sn", "3a", 0, 0, 0.707], ["O", "9b", 0.0354, 0.6727, 0.2735], ["O", "9b", 0.0352, 0.3607, 0.7728]], "relaxed_in": "r²SCAN", "starting_structure": "a calculated one from the Alexandria database"}, "values": {"gap_slope_with_pressure_meV_per_GPa": 40.1, "gap_slope_with_log_volume_eV": -7.01, "least_direct_gap_slope_with_log_volume_eV": -6.58, "hydrostatic_bulk_modulus_GPa": 175}, "ground_state": {"method": "r²SCAN", "program": "dft", "energy_above_hull_meV_per_atom": 26, "band_gap_eV": 4.67, "band_gap_with_spin_orbit_eV": 4.67, "magnetic_order": "none"}, "notes_on_the_results": {"notes": ["With 2% less and more volume (steps of 0.02 in ln V), and the shape and atoms relaxed, the pressure changes by +3.63 and −3.37 GPa, which is a bulk modulus of 175 GPa. Each 1% of volume changes a by 0.31% and c by 0.38%.", "The r²SCAN gap changes by +138 meV when squeezed and by −143 meV when stretched, so dE/d ln V is −7.01 eV and dE/dP is 40.1 meV per GPa.", "The least direct gap changes by +129 meV when squeezed and by −134 meV when stretched, so its dE/d ln V is −6.58 eV and its dE/dP is 37.6 meV per GPa."]}, "run_times": {"this_property": ["r²SCAN relaxation in a fixed cell, 5 runs (10 atoms, 7×7×7 k-mesh): from 8 s (1 step) to 15 s (5 steps) on 16 vCPUs (AMD EPYC), summing to 56 s.", "r²SCAN single point with band energies, 3 runs (10 atoms, 98 k-points, bands at 52 k-points): 11 to 12 s each on 4 vCPUs (AMD EPYC), summing to 35 s.", "Together these used 17 vCPU-minutes."]}}